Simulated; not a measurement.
{"formula": "Ca7RuN6", "space_group": "Pbcn", "property": "electric field gradients and quadrupole couplings", "method": {"name": "r²SCAN", "program": "dft", "known_error": "In our tests on 74 crystals, 83 quadrupole couplings of various elements lay typically 10% from the measured ones, and within 25% four times in five, though small ones can be far off."}, "notes": ["The gradients are for atoms at rest. Vzz is the tensor's principal value of largest size. A coupling is the size of eQVzz/h, for the isotope's tabulated quadrupole moment Q (Stone, IAEA, INDC(NDS)-0833, 2021). A site's number counts its element's sites in the structure's order."], "caution": "Some of these results are doubtful; see the notes after them.", "values": {"sites": {"Ca1": {"Vzz_1e21_V_per_m2": -5.75, "asymmetry": 0.42, "isotope": "43Ca", "quadrupole_coupling_size_MHz": 5.67, "highest_NQR_line_MHz": 1.19}, "Ca2": {"Vzz_1e21_V_per_m2": 3.04, "asymmetry": 0.96, "isotope": "43Ca", "quadrupole_coupling_size_MHz": 3.0, "highest_NQR_line_MHz": 0.578}, "Ca3": {"Vzz_1e21_V_per_m2": 2.15, "asymmetry": 0.4, "isotope": "43Ca", "quadrupole_coupling_size_MHz": 2.12, "highest_NQR_line_MHz": 0.446}, "Ca4": {"Vzz_1e21_V_per_m2": -4.6, "asymmetry": 0.55, "isotope": "43Ca", "quadrupole_coupling_size_MHz": 4.54, "highest_NQR_line_MHz": 0.942}, "Ru": {"Vzz_1e21_V_per_m2": -4.25, "asymmetry": 0.74, "isotope": "101Ru", "quadrupole_coupling_size_MHz": 47.2, "highest_NQR_line_MHz": 13.0}, "N1": {"Vzz_1e21_V_per_m2": -2.25, "asymmetry": 0.57, "Vzz_axis": "at 89° to its shortest bond (to Ru)", "isotope": "14N", "quadrupole_coupling_size_MHz": 1.11, "highest_NQR_line_MHz": 0.99}, "N2": {"Vzz_1e21_V_per_m2": 2.56, "asymmetry": 0.15, "Vzz_axis": "towards a neighbouring Ru", "isotope": "14N", "quadrupole_coupling_size_MHz": 1.27, "highest_NQR_line_MHz": 0.997}, "N3": {"Vzz_1e21_V_per_m2": 1.92, "asymmetry": 0.99, "isotope": "14N", "quadrupole_coupling_size_MHz": 0.95, "highest_NQR_line_MHz": 0.947}}}, "structure": {"cell": {"a": 10.9, "b": 6.195, "c": 13.232}, "sites": [["Ca", "4c", 0, 0.0639, 0.25], ["Ca", "8d", 0.0379, 0.2282, 0.5209], ["Ca", "8d", 0.2061, 0.398, 0.1119], ["Ca", "8d", 0.2253, 0.3661, 0.8709], ["Ru", "4c", 0, 0.5748, 0.25], ["N", "8d", 0.0376, 0.3966, 0.3638], ["N", "8d", 0.134, 0.2416, 0.7042], ["N", "8d", 0.1673, 0.0958, 0.9895]], "relaxed_in": "r²SCAN", "starting_structure": "a calculated one from the Materials Project"}, "ground_state": {"method": "r²SCAN", "program": "dft", "energy_above_hull_meV_per_atom": 100, "magnetic_order": "none"}, "notes_on_the_results": {"notes": ["By Löwdin's projections, N1's p orbital along the axis of Vzz holds 1.49 electrons, and the two across it 1.36 each on average; N2's p orbital along the axis of Vzz holds 1.28 electrons, and the two across it 1.47 each on average; N3's p orbital along the axis of Vzz holds 1.40 electrons, and the two across it 1.46 each on average. These counts move charge from anions to cations, so they compare only between sites with like neighbours, and to about 0.03 electron. In our tests an imbalance of under 0.2 electron followed the gradient poorly.", "Where the asymmetry is near 1, Vzz's sign and axis say little.", "The remaining notes are on the crystal's structure and ground state.", "In r²SCAN, a gap as narrow as this crystal's is often half the real one, or less."]}, "run_times": {"this_property": ["r²SCAN single point with electric field gradients (56 atoms, 54 k-points): 43 s on 16 vCPUs (Intel Xeon).", "r²SCAN single point (56 atoms, 54 k-points): 76 s on 16 vCPUs (Intel Xeon).", "Together these used 32 vCPU-minutes."]}}